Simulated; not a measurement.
{"formula": "In2Ge2O7", "space_group": "Fd-3m", "property": "vacancy", "of": {"defect": "O vacancy", "site": ["O", "48f", 0.4214, 0.125, 0.125], "charge": 0}, "method": {"name": "r²SCAN supercell, relaxed in a fixed cell", "program": "dft", "known_error": "In 25 pure metals the vacancy's energy was 0.3 eV from the measured one on average and up to 1.1 eV off, and O's in twelve oxides 0.8 eV and up to 1.9; no alloy or metallic compound was checked, and of magnetic compounds only two oxides, whose O vacancies were 0.3 and 0.9 eV too high."}, "notes": ["It is in a supercell of 132 atoms that repeats every 11.9 Å.", "In the compound the chemical potential of O is at most its element's, and wherever it is lower, the vacancy costs less by as much.", "Only the neutral defect was calculated, though in a crystal with a gap a charged one may cost less.", "An element's sites are numbered in the order in which the structure lists them.", "The remaining notes are on the crystal's structure and ground state.", "The gap of an oxide of Zn, Cd, In or tetravalent Sn in r²SCAN is often half the real one."], "values": {"formation_energy_with_its_atom_put_in_its_element_eV": 4.58, "the_same_with_no_atom_moved_eV": 5.0, "element_as": "O₂ molecules", "change_of_net_moment_muB": 0.0}, "structure": {"origin_choice": 2, "cell": {"a": 9.738}, "sites": [["In", "16c", 0, 0, 0], ["Ge", "16d", 0.5, 0.5, 0.5], ["O", "8a", 0.125, 0.125, 0.125], ["O", "48f", 0.4214, 0.125, 0.125]], "relaxed_in": "r²SCAN", "starting_structure": "a calculated one from the Materials Project"}, "ground_state": {"method": "r²SCAN", "program": "dft", "energy_above_hull_meV_per_atom": 0, "magnetic_order": "none"}, "notes_on_the_results": {"notes": ["Of the sites that DFT relaxed, the cheapest is O2.", "Relaxing moves the nearest atoms: 2 Ge by 0.18 Å inwards on average.", "The crystal's gap in r²SCAN is 2.07 eV, and the vacancy leaves 2.0 electrons in it, about 1.7 eV above the valence band. In so small a cell, the vacancy's energy can lie 0.5 eV from a lone one's.", "A learned potential (PET-OMat) gave DFT its first guess. It also pushed the atoms around this vacancy to look for other minima, and the lowest that it reached in that way led DFT to the same energy as another starting structure. A further site was relaxed only with that potential, which can't rule out O1."]}, "run_times": {"this_property": ["The learned potential PET-OMat, relaxations of a supercell with a vacancy (131 atoms, 2 defect positions): 82 s on 16 vCPUs (Intel Xeon).", "r²SCAN relaxation in a fixed cell, 3 runs (5 k-points): from 52 s (132 atoms, 5 steps) to 2.1 min (131 atoms, 12 steps) on 16 vCPUs (AMD EPYC), summing to 4.9 min.", "r²SCAN single point, 6 runs (131 atoms): from 34 s (5 k-points) to 73 s (18 k-points) on 16 vCPUs (AMD EPYC), summing to 6.1 min.", "r²SCAN single point, 2 runs (22 atoms): 12 s (30 k-points) and 28 s (108 k-points) on 4 vCPUs (AMD EPYC).", "Together these used 3.3 vCPU-hours.", "Its runs, timed or not, include those on the perfect crystal, but not any shared ones behind its element's energy."]}}